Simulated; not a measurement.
{"material": "amorphous Al₀.₆Si₀.₄N₁.₁₃ on GaN", "family": "amorphous insulators on GaN and silicon carbide", "design": {"channel": "GaN", "host": "Al", "guest": "Si", "share": 0.4, "nitrogen": 1}, "what": "one cell of amorphous Al₀.₆Si₀.₄N₁.₁₃", "formula": "Al40N76Si27", "method": "Quenched from the melt with the learned potential PET-MAD, which also gave the vibrations, and relaxed with its cell in r²SCAN (our DFT code). The gap with vibrations is from one snapshot, so its difference from the gap at rest is noisy. A gap is at Γ. It passes over one filled level for every 20 anions, and up to as many empty ones that are spread over fewer than ten atoms. The optical permittivity is from r²SCAN in VASP.", "check_against_measurements": {"summary": "Barriers for holes were compared with 18 photoemission values from three groups, mostly of simple oxides on GaN. A change of insulator within one group's values was 0.63 eV off, against 1.03 eV for predicting no change, but among the metal oxides alone it was hardly better than predicting no change. Barriers for electrons failed the same check (1.6 eV off, no better than no change), and oxynitrides, the interface's own dipole and the other properties are unchecked.", "properties": {"barrier for holes": {"bar": "missed, with an error in a change of 0.63 eV, where 0.5 was allowed and predicting no change gives 1.03", "least_change_taken_as_resolved": "0.65 eV"}}, "failed": {"barrier for electrons": "an error in a change of 1.63 eV, against a bar of 0.50 and 1.60 for predicting no change"}}, "known_limit": "Against 12 measured cases on GaN and SiC, ten of this method's conduction edges were within about 0.8 eV, as often high as low. MgO's was about 3 eV too low, and that of an oxide of Al and Ti 1.5 eV too high. So a change in the barrier for electrons between insulators was no better than predicting none.", "caveats": ["By our own rule, a cell is partly crystallised if its cations' strongest Bragg peak is over half a perfect crystal's. Glassy ones have 0.15 to 0.4 of it, and some lie between.", "The hybrid's gaps of these glasses can miss those of real films by about 2 eV either way. Silica's is 9.9 eV against a measured 8.9 (Afanas'ev and Stesmans, 2000), and MgO's barriers on GaN are 2.3 eV for holes and 0.1 for electrons, against a measured 1.2 and 2.8 (Supardan and colleagues, 2019)."], "quench_ps": 13.8, "partly_crystallised": false, "density_g_cm3": 2.829, "optical_permittivity_zz": 3.959, "gap_ev": {"r2scan": 2.965, "hse06": 3.815, "dielectric_dependent_pbe0": 4.577, "dielectric_dependent_pbe0_with_vibrations": 4.26}, "cations": {"Al": {"anions_around": 4.025, "median_bond_angstrom": 1.894}, "Si": {"anions_around": 3.889, "median_bond_angstrom": 1.742}}, "largest_force_left_ev_angstrom": 0.052, "structure_from_learned_potential": {"lattice_angstrom": [[11.968, 0.0, 0.0], [0.0, 11.968, 0.0], [0.0, 0.0, 11.968]], "sites_fractional": [["Si", 0.9969, 0.023, 0.5204], ["Si", 0.854, 0.0088, 0.0369], ["Al", 0.1793, 0.5393, 0.7265], ["Al", 0.7407, 0.9942, 0.2502], ["N", 0.8455, 0.4329, 0.5562], ["Al", 0.6552, 0.1651, 0.71], ["Al", 0.9861, 0.1441, 0.1877], ["N", 0.0605, 0.0494, 0.6404], ["N", 0.7078, 0.0815, 0.477], ["Al", 0.7706, 0.7345, 0.2915], ["N", 0.7319, 0.0274, 0.6982], ["Al", 0.3568, 0.7011, 0.8337], ["Al", 0.9375, 0.8247, 0.1768], ["Si", 0.9153, 0.8579, 0.4126], ["N", 0.7778, 0.2582, 0.7314], ["Al", 0.1835, 0.5265, 0.9792], ["Al", 0.9108, 0.3692, 0.0293], ["N", 0.7132, 0.0145, 0.0875], ["N", 0.4193, 0.8361, 0.1968], ["Al", 0.9647, 0.3145, 0.5353], ["N", 0.426, 0.3676, 0.5041], ["N", 0.8984, 0.4593, 0.7869], ["Si", 0.5585, 0.3477, 0.4646], ["N", 0.4036, 0.1096, 0.2038], ["Al", 0.9739, 0.14, 0.9132], ["N", 0.507, 0.1383, 0.7607], ["N", 0.4377, 0.8365, 0.4578], ["Si", 0.0565, 0.9709, 0.7557], ["Al", 0.5566, 0.5806, 0.3804], ["N", 0.1285, 0.8478, 0.7307], ["N", 0.9789, 0.1625, 0.4676], ["N", 0.8471, 0.1071, 0.2627], ["Si", 0.2761, 0.1069, 0.2945], ["Al", 0.9321, 0.3776, 0.295], ["N", 0.2551, 0.4901, 0.4188], ["N", 0.14, 0.6569, 0.0787], ["N", 0.6606, 0.4616, 0.7477], ["N", 0.8346, 0.877, 0.2843], ["N", 0.104, 0.8583, 0.9597], ["Si", 0.5852, 0.1535, 0.476], ["N", 0.2592, 0.2042, 0.3964], ["N", 0.6221, 0.7129, 0.3282], ["N", 0.3102, 0.9764, 0.633], ["Al", 0.5858, 0.8507, 0.4075], ["N", 0.8106, 0.3029, 0.3713], ["N", 0.3322, 0.776, 0.9704], ["Si", 0.7029, 0.7388, 0.6126], ["Al", 0.601, 0.6309, 0.9821], ["N", 0.0428, 0.9272, 0.4236], ["N", 0.892, 0.7139, 0.4032], ["Al", 0.3471, 0.2366, 0.5132], ["Al", 0.8321, 0.1516, 0.4127], ["N", 0.4585, 0.5733, 0.2408], ["Si", 0.7878, 0.9763, 0.8168], ["Si", 0.9023, 0.3053, 0.7607], ["Al", 0.7845, 0.2437, 0.2273], ["N", 0.197, 0.6481, 0.8616], ["N", 0.2807, 0.9732, 0.3535], ["N", 0.0523, 0.5991, 0.6729], ["Al", 0.2969, 0.3553, 0.7485], ["Al", 0.1273, 0.1745, 0.7015], ["Al", 0.6347, 0.8855, 0.006], ["N", 0.0735, 0.5794, 0.292], ["Al", 0.6389, 0.3586, 0.0296], ["Si", 0.1914, 0.7471, 0.9743], ["Al", 0.4448, 0.7227, 0.5733], ["N", 0.2773, 0.2209, 0.6655], ["Al", 0.3713, 0.9758, 0.4917], ["N", 0.486, 0.6145, 0.8499], ["N", 0.5636, 0.2423, 0.3648], ["N", 0.6209, 0.2664, 0.5705], ["Al", 0.1386, 0.0038, 0.9901], ["N", 0.2722, 0.9833, 0.0637], ["N", 0.3013, 0.4832, 0.6595], ["Al", 0.341, 0.8319, 0.3291], ["N", 0.6649, 0.2398, 0.1361], ["N", 0.5826, 0.6758, 0.6469], ["Al", 0.5109, 0.2337, 0.2239], ["Al", 0.9066, 0.5591, 0.6541], ["N", 0.8976, 0.6719, 0.1739], ["Al", 0.3551, 0.3205, 0.0182], ["N", 0.9644, 0.2897, 0.8976], ["Al", 0.0651, 0.7098, 0.7752], ["N", 0.4124, 0.3486, 0.8576], ["N", 0.3443, 0.7498, 0.6887], ["N", 0.811, 0.0904, 0.9206], ["N", 0.2568, 0.7112, 0.3036], ["Si", 0.1278, 0.4815, 0.378], ["N", 0.0832, 0.83, 0.2179], ["N", 0.4533, 0.1078, 0.521], ["N", 0.6036, 0.9634, 0.3055], ["N", 0.3256, 0.4814, 0.0285], ["Al", 0.798, 0.7336, 0.831], ["Si", 0.3816, 0.074, 0.0579], ["Al", 0.9772, 0.6254, 0.0398], ["N", 0.5506, 0.4903, 0.0348], ["N", 0.9465, 0.7066, 0.8957], ["N", 0.9298, 0.9286, 0.8174], ["N", 0.3707, 0.1772, 0.9673], ["Si", 0.7633, 0.4788, 0.8539], ["Al", 0.496, 0.9734, 0.207], ["N", 0.0214, 0.4817, 0.9963], ["N", 0.8535, 0.5052, 0.324], ["Si", 0.353, 0.4845, 0.5289], ["Al", 0.3901, 0.1012, 0.6734], ["Al", 0.4428, 0.4848, 0.9151], ["Si", 0.2584, 0.859, 0.68], ["N", 0.7175, 0.8656, 0.8733], ["N", 0.8752, 0.9438, 0.5256], ["N", 0.9266, 0.297, 0.1646], ["Si", 0.9355, 0.6181, 0.3063], ["Si", 0.1444, 0.7017, 0.2225], ["Si", 0.3721, 0.874, 0.0624], ["Si", 0.9662, 0.8433, 0.9327], ["N", 0.708, 0.6163, 0.8723], ["N", 0.4309, 0.3395, 0.1528], ["Si", 0.6017, 0.5919, 0.7618], ["N", 0.1238, 0.109, 0.2579], ["Si", 0.7796, 0.4361, 0.4244], ["N", 0.4879, 0.9688, 0.0407], ["Si", 0.7442, 0.976, 0.5664], ["Si", 0.4398, 0.479, 0.1327], ["N", 0.8166, 0.6915, 0.677], ["Al", 0.7176, 0.3662, 0.6412], ["Al", 0.1289, 0.9481, 0.3054], ["Si", 0.685, 0.146, 0.018], ["N", 0.0184, 0.2897, 0.678], ["N", 0.6049, 0.7492, 0.0716], ["Si", 0.0292, 0.4187, 0.8651], ["N", 0.9895, 0.0729, 0.0524], ["Al", 0.1084, 0.2095, 0.3849], ["N", 0.6388, 0.4632, 0.4336], ["Al", 0.339, 0.5963, 0.3457], ["N", 0.1685, 0.4213, 0.8366], ["Al", 0.5273, 0.72, 0.1979], ["N", 0.6764, 0.8516, 0.5349], ["N", 0.8844, 0.8733, 0.0434], ["N", 0.051, 0.3637, 0.3979], ["N", 0.1044, 0.0796, 0.8474], ["N", 0.6034, 0.2308, 0.9385], ["N", 0.773, 0.4148, 0.981], ["N", 0.4303, 0.5996, 0.476], ["Si", 0.4775, 0.2167, 0.8721]]}, "structure_after_r2scan": {"lattice_angstrom": [[11.767, 0.135, 0.099], [0.135, 12.165, -0.052], [0.099, -0.052, 11.902]], "sites_fractional": [["Si", 0.9976, 0.022, 0.5191], ["Si", 0.8531, 0.0095, 0.0397], ["Al", 0.1804, 0.54, 0.7299], ["Al", 0.7387, 0.9969, 0.2559], ["N", 0.8453, 0.4322, 0.5572], ["Al", 0.6575, 0.1673, 0.7109], ["Al", 0.9867, 0.1433, 0.1866], ["N", 0.0613, 0.0488, 0.6388], ["N", 0.7108, 0.0789, 0.4749], ["Al", 0.7718, 0.7386, 0.2909], ["N", 0.7321, 0.0299, 0.6993], ["Al", 0.3552, 0.6994, 0.8327], ["Al", 0.9374, 0.8259, 0.1774], ["Si", 0.9175, 0.8574, 0.4137], ["N", 0.779, 0.2593, 0.7334], ["Al", 0.1816, 0.5278, 0.9785], ["Al", 0.9091, 0.3704, 0.0311], ["N", 0.7101, 0.0171, 0.0911], ["N", 0.4172, 0.8368, 0.1955], ["Al", 0.9645, 0.3129, 0.5346], ["N", 0.4244, 0.3657, 0.5013], ["N", 0.8996, 0.4574, 0.7867], ["Si", 0.56, 0.3456, 0.4623], ["N", 0.4045, 0.11, 0.2018], ["Al", 0.9715, 0.1416, 0.9138], ["N", 0.5082, 0.1391, 0.7605], ["N", 0.4351, 0.8342, 0.4597], ["Si", 0.0558, 0.9708, 0.7535], ["Al", 0.5577, 0.5801, 0.3778], ["N", 0.128, 0.8474, 0.726], ["N", 0.9795, 0.1614, 0.4672], ["N", 0.8458, 0.1086, 0.2616], ["Si", 0.2787, 0.1058, 0.2951], ["Al", 0.9349, 0.3761, 0.2929], ["N", 0.2538, 0.4934, 0.4227], ["N", 0.1378, 0.6576, 0.0779], ["N", 0.6601, 0.4614, 0.7475], ["N", 0.8343, 0.8791, 0.2881], ["N", 0.1039, 0.8581, 0.9569], ["Si", 0.5862, 0.1528, 0.4755], ["N", 0.2607, 0.2034, 0.3962], ["N", 0.622, 0.7127, 0.3283], ["N", 0.3131, 0.9774, 0.6372], ["Al", 0.585, 0.8497, 0.4092], ["N", 0.8135, 0.3041, 0.3716], ["N", 0.3319, 0.7757, 0.9702], ["Si", 0.7052, 0.7414, 0.613], ["Al", 0.5965, 0.6293, 0.9805], ["N", 0.0445, 0.9287, 0.4192], ["N", 0.893, 0.7152, 0.4032], ["Al", 0.347, 0.2367, 0.5138], ["Al", 0.8328, 0.1539, 0.4121], ["N", 0.4586, 0.5749, 0.2408], ["Si", 0.7863, 0.9757, 0.8169], ["Si", 0.9046, 0.3059, 0.7611], ["Al", 0.7845, 0.2454, 0.2285], ["N", 0.1969, 0.6487, 0.8602], ["N", 0.2837, 0.9744, 0.3532], ["N", 0.0539, 0.5989, 0.6713], ["Al", 0.2968, 0.3546, 0.7487], ["Al", 0.1282, 0.1711, 0.6999], ["Al", 0.6336, 0.8844, 0.0067], ["N", 0.0757, 0.5782, 0.2907], ["Al", 0.6375, 0.3575, 0.0283], ["Si", 0.1899, 0.7464, 0.9743], ["Al", 0.4467, 0.721, 0.5725], ["N", 0.2783, 0.2212, 0.6661], ["Al", 0.373, 0.976, 0.4923], ["N", 0.4841, 0.6114, 0.8496], ["N", 0.5665, 0.2391, 0.3632], ["N", 0.6236, 0.2657, 0.5689], ["Al", 0.1359, 0.0016, 0.9874], ["N", 0.2704, 0.9844, 0.061], ["N", 0.3054, 0.4823, 0.6629], ["Al", 0.3403, 0.8312, 0.3307], ["N", 0.6662, 0.2421, 0.1352], ["N", 0.5859, 0.675, 0.6447], ["Al", 0.5103, 0.234, 0.2226], ["Al", 0.9077, 0.5573, 0.655], ["N", 0.8948, 0.6753, 0.1763], ["Al", 0.3531, 0.3223, 0.0202], ["N", 0.967, 0.2905, 0.8985], ["Al", 0.0639, 0.7122, 0.7701], ["N", 0.4109, 0.3471, 0.8601], ["N", 0.3471, 0.7516, 0.6898], ["N", 0.8094, 0.0895, 0.9226], ["N", 0.2551, 0.7131, 0.3083], ["Si", 0.1277, 0.4804, 0.3777], ["N", 0.0854, 0.8311, 0.2146], ["N", 0.4537, 0.1069, 0.5207], ["N", 0.5992, 0.9614, 0.3085], ["N", 0.3228, 0.4808, 0.0308], ["Al", 0.7965, 0.7331, 0.8315], ["Si", 0.3798, 0.0735, 0.0568], ["Al", 0.9735, 0.6281, 0.04], ["N", 0.5489, 0.4902, 0.0335], ["N", 0.9455, 0.7088, 0.8958], ["N", 0.929, 0.9273, 0.8162], ["N", 0.3683, 0.1789, 0.9706], ["Si", 0.7626, 0.4788, 0.8542], ["Al", 0.4936, 0.9715, 0.2072], ["N", 0.017, 0.4842, 0.9985], ["N", 0.856, 0.5041, 0.3244], ["Si", 0.3545, 0.4843, 0.5299], ["Al", 0.3915, 0.1017, 0.6738], ["Al", 0.4416, 0.4829, 0.9139], ["Si", 0.2617, 0.8608, 0.6808], ["N", 0.716, 0.8663, 0.8716], ["N", 0.8786, 0.9401, 0.5309], ["N", 0.9289, 0.2947, 0.1631], ["Si", 0.9347, 0.6169, 0.3067], ["Si", 0.1451, 0.7025, 0.2229], ["Si", 0.3709, 0.874, 0.0607], ["Si", 0.9646, 0.8438, 0.9316], ["N", 0.7079, 0.6158, 0.8701], ["N", 0.4298, 0.3419, 0.155], ["Si", 0.6024, 0.5915, 0.7597], ["N", 0.1266, 0.1088, 0.2559], ["Si", 0.7809, 0.4358, 0.4248], ["N", 0.4872, 0.9665, 0.0392], ["Si", 0.7446, 0.9759, 0.5673], ["Si", 0.4377, 0.4794, 0.1338], ["N", 0.8193, 0.6925, 0.6774], ["Al", 0.7175, 0.3646, 0.6419], ["Al", 0.1312, 0.9494, 0.2997], ["Si", 0.6846, 0.1457, 0.0196], ["N", 0.0208, 0.2871, 0.6754], ["N", 0.6053, 0.7478, 0.0687], ["Si", 0.0282, 0.4197, 0.8674], ["N", 0.9892, 0.0714, 0.0511], ["Al", 0.1086, 0.2086, 0.3837], ["N", 0.6373, 0.4606, 0.4309], ["Al", 0.3374, 0.5982, 0.3498], ["N", 0.1687, 0.4247, 0.838], ["Al", 0.5271, 0.7201, 0.1971], ["N", 0.675, 0.854, 0.5382], ["N", 0.8832, 0.8757, 0.0454], ["N", 0.0538, 0.3625, 0.3959], ["N", 0.1034, 0.0775, 0.8454], ["N", 0.6019, 0.2291, 0.9403], ["N", 0.7708, 0.4153, 0.9803], ["N", 0.4306, 0.5982, 0.4778], ["Si", 0.4762, 0.2164, 0.873]]}, "run_times": ["r²SCAN and HSE06 on the channel's crystal in our DFT code (4 atoms): 11 s on 16 vCPUs (Intel Xeon).", "melt, quench and vibrations of the glass with PET-MAD, 6 runs (143 atoms): 4,135 to 4,321 s each on 4 vCPUs (AMD EPYC).", "r²SCAN relaxation of the glass in our DFT code, 6 runs (143 atoms): 68 to 460 s each on 16 vCPUs (AMD EPYC).", "levels of the glass in our DFT code, once with HSE06 and twice with dielectric-dependent PBE0, 6 runs (143 atoms): 167 to 442 s each on 16 vCPUs (AMD EPYC, Intel Xeon).", "melt and quench of the insulator on the channel with PET-MAD, 10 runs (319 atoms): 769 to 3,129 s each on 16 vCPUs (AMD EPYC, Intel Xeon).", "r²SCAN relaxation of the stack in our DFT code, 10 runs (409 atoms): 404 to 847 s each on 16 vCPUs (AMD EPYC, Intel Xeon)."]}